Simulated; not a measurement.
{"formula": "AgCuSe", "space_group": "Cm", "property": "band gap", "method": {"name": "HSE06, without phonons or spin–orbit coupling, but for the values that name the coupling", "program": "dft", "known_error": "In our tests on 80 compounds of Cu or Ag, HSE06 missed the measured gap by 0.35 eV on average, and was usually too narrow."}, "notes": ["HSE06's band edges were sought on its k-mesh, at points where the ground state's bands lie at or near their edges, and where its own levels pointed to a narrower gap. So a place that symmetry doesn't fix is usually taken from those bands, and is only rough.", "Coordinates of k are in the reciprocal axes of the conventional cell."], "structure": {"cell": {"a": 8.463, "b": 4.22, "c": 6.868, "beta": 95.75}, "sites": [["Ag", "2a", 0, 0, 0], ["Ag", "2a", 0.4371, 0, 0.6713], ["Cu", "2a", 0.2141, 0, 0.3463], ["Cu", "2a", 0.5085, 0, 0.2653], ["Se", "2a", 0.3111, 0, 0.0079], ["Se", "2a", 0.7041, 0, 0.5185]], "relaxed_in": "r²SCAN", "starting_structure": "a calculated one from the Alexandria database"}, "values": {"band_gap_eV": 0.97, "gap_type": "indirect", "valence_top_at": "near k = (0.27, 0, 0.07)", "conduction_bottom_at": "Γ", "least_direct_gap_eV": 1.01, "least_direct_gap_at": "near k = (0.09, 0, −0.02)", "band_gap_with_spin_orbit_eV": 0.95}, "ground_state": {"method": "r²SCAN", "program": "dft", "energy_above_hull_meV_per_atom": 49, "band_gap_eV": 0.43, "magnetic_order": "none"}, "notes_on_the_results": {"notes": ["At their nearest, the two edges' k-points lie 0.22 Å⁻¹ apart.", "The gap with spin–orbit coupling is HSE06's, less the 0.02 eV that the coupling takes from the gap in r²SCAN on this structure.", "The remaining notes are on the crystal's structure and ground state.", "Another structure of this formula, one from Alexandria in space group C2/m, lies 41 meV per atom below the crystal."]}, "run_times": {"this_property": ["HSE06 single point with band energies (6 atoms, 147 k-points, bands at 7 k-points): 26 s on 16 vCPUs (Intel Xeon).", "HSE06 single point (6 atoms, 147 k-points): 20 s on 16 vCPUs (AMD EPYC).", "r²SCAN+SOC single point with band energies (6 atoms, 128 k-points, with a search for the band edges over many further k-points): 23 s on 16 vCPUs (AMD EPYC).", "Together these used 18 vCPU-minutes.", "Of these, the runs added for a study of the band edges with spin–orbit coupling (methods run: r²SCAN+SOC) used 6.1 vCPU-minutes.", "A calculation may also rest on runs that weren't added for it."]}}